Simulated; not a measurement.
{"formula": "Sr6GaN5", "space_group": "P6_3/mcm", "property": "Bader charges", "method": {"name": "r²SCAN, with Bader's analysis of the density", "program": "our DFT code", "known_error": "In our tests on over 100 crystals, our DFT code's and VASP's mean charges of an element differed by 0.01 e in the median, and by about 0.3 e at most, in perchlorates, where our DFT code's match a calculation with all the electrons."}, "notes": ["Sites are numbered by element in the order of the structure's list, and are given only where an element's atoms differ by 0.05 e or more.", "A Bader charge is not an oxidation state: in a salt it's usually smaller, and in an alloy it also counts how the atoms share the space.", "Our own script averages the atoms' charges, and gives any maximum of the density on a bond between two like atoms of a non-metal or metalloid to those atoms."], "structure": {"cell": {"a": 6.67, "c": 12.989}, "sites": [["Sr", "12k", 0.4074, 0, 0.124], ["Ga", "2a", 0, 0, 0.25], ["N", "4d", "1/3", "2/3", 0], ["N", "6g", 0.716, 0, 0.25]], "relaxed_in": "r²SCAN", "starting_structure": "a measured one from the Crystallography Open Database"}, "values": {"mean_charges_e": {"Sr": 1.41, "Ga": 1.14, "N": -1.92}, "charges_of_unlike_sites_e": {"N1": -2.03, "N2": -1.84}, "mean_basin_volumes_Å3": {"Sr": 19.8, "Ga": 16.6, "N": 22.9}}, "ground_state": {"method": "r²SCAN", "program": "our DFT code", "energy_above_hull_meV_per_atom": 0, "magnetic_order": "none"}, "notes_on_the_results": {"notes": ["The remaining notes are on the crystal's structure and ground state.", "At its size, the gap in r²SCAN is typically 20 to 40% too narrow, by our tests, and can be under half the real one."]}, "run_times": {"this_property": ["Our DFT code, r²SCAN single point with Bader charges (24 atoms, 108 k-points): 34 s on 4 vCPUs (Intel Xeon)."]}}